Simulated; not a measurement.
{"film": "TiSi2", "face": "C54-TiSi₂(131)", "precursor": "TiF4", "co_reactants": ["SiCl4", "H2"], "about": "A calculated cycle of thermal atomic layer deposition (ALD), in growth on one face of the film itself, so it says nothing of nucleation on another material. Its values are calculated, and use a measurement only where they say so. The precursor and the process may never have been tried, and volatility wasn't calculated. * marks an adsorbed species, (g) a gas and (s) a solid. Formulas show which atoms are joined, and no multiple bonds.", "caveat": "In rev-vdW-DF2's tests of this slab with Cl, CO and an adatom, a finer k-mesh than the energies' moved an energy of adsorption by up to 0.01 eV (0.8%), a wider cell (where the site was the same) by 0.008 eV (0.5%), and more held layers by 0.01 eV (0.7%), where the percentages are of those energies' mean size. By rev-vdW-DF2's static energies this ending would take up more Si even at the film's Si-poor limit, so a lone fragment here binds to a face that would probably be partly covered. The film is taken to be this form of the crystal, though it may grow in another, or be amorphous.", "series": ["Thermal ALD on C54-TiSi₂(131) with SiCl4 and then H2, in which the metal's precursor changes", "Thermal ALD on C54-TiSi₂(131) from TiF4, in which the co-reactant changes", "Thermal ALD from TiF4 and SiCl4 and then H2, in which the film or its face changes"], "conditions": "TiF4 at 10 Pa for 2 s, then SiCl4 at 100 Pa for 10 s, then H2 at 100 Pa for 10 s, each followed by 5 s in vacuum.", "method": {"slab": "The slab was cut from the crystal at rev-vdW-DF2's lattice (a = 4.805, b = 8.267, c = 8.541 Å), and is 7.5 Å thick, with its lowest 50% of atoms held and Si and Ti outermost. In rev-vdW-DF2 its surface energy is 10% above that of the lowest face that was tried, (111), at chemical potentials midway between those of the film's equilibria with its two neighbouring solids.", "dft": "Plane-wave PAW DFT in our DFT code. Each adsorbed fragment and each step was calculated alone on a slab about 11 to 14 Å wide. Learned potentials proposed poses and paths, and rev-vdW-DF2 gave the structures and the adsorbates' harmonic vibrations. r²SCAN+rVV10, optB88-vdW and RPBE are single points on those. optB88-vdW is close kin to rev-vdW-DF2, so their agreement shows little. RPBE has no dispersion, and can leave a molecule unbound on those structures, which acts as a false barrier to its landing, so its kinetics means little for bulky precursors.", "network": "The steps were listed by rule: the loss of each ligand, the scissions of small fragments, chosen transfers of H and of ligands, and the ways to volatile products. A step outside that list may be faster. A metal complex or silane that any of our cycles doses is taken only in the pose in which it lands, even where a step makes it on the face. Some have a form that is lower by 0.2 to about 2 eV, so such a step can be far too slow.", "rates": "Harmonic transition-state theory, on the adsorbates' own modes less a saddle's lowest, with those under 50 cm⁻¹ raised to that, and ideal gases with their full entropy. There's no tunnelling, and equivalent paths count once. Diffusion and a molecule's landing in its adsorbed state are assumed to have no barrier. An atom joins or leaves a solid, with no barrier, as a bare adatom. On a flat face a lone one usually lies well above the solid, so the last ligand may leave more easily at a real step or island. A metal atom can also do so with one of the face's O, as at a kink, and in a further run with one halogen. Either can give etching, which may or may not be real. Where DFT's layers of a compound film's own elements, or of Al or Zn, gather into islands, atoms also pass straight between those and the solids, which can speed etching as well as growth, though a step's values are a lone adatom's. Other atoms first have to leave theirs.", "simulation": "Our own mean-field rate equations, with 15 sites a nm² and nothing fitted to measurements, ran from the clean face for up to 100 cycles. Residues can go on building up for thousands, so even a growth that isn't marked as still changing may later fall, or stop. By-products never return, one with a metal, Si or B but no C or H leaves no faster than its vapour pressure in that functional allows (where it isn't also a reactant, and the calculated solids and 100 Pa of O2 can make it up; RPBE's is often many powers of ten above the others', and can give false etching), and the face keeps its structure. In a cycle, residues stay on top and block the face, and a solid that their chemical potentials favour is only noted. The precursor was also run by itself, on the steps that all its cycles on this face share, and once more with its metal's carbides, nitrides, oxides and phosphides free to grow and one atomic layer of the film within reach. Any carbon of its own can also become graphite, with no barrier, in a third such run, and in no other. In those three its own O, and its N except on a nitride, are crowded as its other fragments are. No other solid has a surface of its own, so the model can miss the growth of an oxide that ends a real window. The cycles ended sooner only where they repeated exactly, or were very slow to integrate. Any others are marked as still changing if their deposit varied by over 5% plus 0.005 atoms a nm² in the last 30, unless they swing. A swing's mean can depend on the time steps. The metal and each calculated compound of the film's two elements can grow, with no barrier to nucleation or to mixing, though a bare metal atom reaches a compound only through its pure solid, and one atomic layer of the earlier film can react in each cycle, or in the whole of a reactant's run by itself. Many windows rest on that depth. Si or B that nothing takes up stays adsorbed, so its dose limits itself by assumption. Bare foreign adatoms that are under 1e-20 a site name no solid, unless the face also holds islands of them, or bare carbon chains.", "crowding": "A fragment's binding weakens as in DFT's layers of it, or of one with the same two or more atoms other than H, and steeply beyond the densest, which a small cell can make too sharp for a large ligand. Any other, and NH3, is raised by the layer's spreading pressure times its van der Waals footprint, and if it's volatile by at most its binding. Any attraction in DFT's layers is left out, unless single atoms gather into islands. A gas with a calculated vapour pressure counts as volatile above 1e-4 Pa, a sharp switch that can itself start or stop the growth. Only this cycle's own layers lend their curves, so another cycle on this face may crowd the same fragment differently. A molecule that may lie on top of the layer takes almost no room, so one that evaporates slowly can pile up past a layer. A metal complex's saddle is raised as its reactants are, and any other by the mean of its two sides. There are no hydrogen bonds between unlike species, so NH3 and H2O are hindered too much. In 5678 of our rev-vdW-DF2 calculations of a fragment or a saddle in a layer of another, made after this rule was chosen, the mean rise was 0.52 eV, and 0.80 eV by this rule, whose mean error was 0.50 eV (77% of the rises' mean size). 40% of those layers were of O, CO, Cl or F, and 75% on pure metals. A full layer can jam, since a step's products need their whole size in it, which can give a false lack of growth. Growth can be very sensitive to those sizes: making one residue 7% smaller cut one cycle's a hundredfold, and giving fragments that differ only in H their own sizes, in place of one, moved some onsets by over 200 K, in several functionals alike. The model also assumes that H crowds only H, that bare metal atoms crowd only each other, that a co-reactant's own O, N, halogen, Si, B, Al or Zn species crowd only each other (but for O beside a halide or oxide precursor), and that all the rest crowd each other. In DFT's layers those groups do crowd each other. The assumption stands in for a real layer's defects and for reactions on top of it, so the groups' amounts can add up to more than a real face holds. One further run has a single group."}, "checks_against_measurements": ["This model missed our pass mark against published processes (70% of each outcome right, and temperatures within 50 K, better than guessing their median and 75% in order). So did an earlier version, whose cases guided its changes. It ran at its own doses, on flat faces, and is fitted to no case, but wasn't built blind to any. Growth counted, self-limited or not, at any temperature that the paper tried, unless one foreign solid stayed favoured. The figures are rev-vdW-DF2's. Its new cases are too few for a pass. Of 6 processes that grew the metal, it grew it in 3, but all of those are just old cases with one more dose. In 6 that grew an oxide or a nitride, it grew no metal, but nothing else either. For 7 precursors, its temperatures of decomposition were a mean 219 K from the published ones (42% of the absolute temperature; +162 K with its sign), or 120 K (23%; +40 K) if their carbon can become graphite, against 85 K for guessing their median. Many of the published ones are only upper bounds, and one is disputed. On the old cases, which are no test of the changes, it grew the metal in 19 of the 24 that did (RPBE in 4, and rev-vdW-DF2 in 2 if every adsorbate crowds every other), and wrongly in 3 of the 11 that didn't. It was off by 78 K (16%; +58 K) in 18 lowest reported temperatures of growth, against 47 K for guessing, and by 267 K (50%; +255 K) in 8 of decomposition, or 126 K (24%; +37 K) with graphite, against 86 K. Temperatures outside 50 to 650 °C count as those ends, and without graphite 9 of the 15 precursors didn't decompose below 650 °C. Most of the processes that grew the metal burn the ligands of Ru, Rh or Ir, and none confirms the model's growth from a chloride, or of a silicide or an aluminide.", "The model also missed our pass mark on published processes for Co, Cu, Ni, Pt, W and four nitrides, with no silicide or aluminide among them. They were listed beforehand, but the model was then changed after runs on closely related cycles, and a few weren't calculated. In rev-vdW-DF2 it grew the metal in 13 of 15 that did (7 if every adsorbate crowds every other, and 4 in RPBE), though two of those were only a Cu precursor's own decomposition. The count stayed at 13 until more of nitrogen's steps were added, which made it 14, but that came after these results had been seen, so the gain is no test. It grew the metal in just 2 of 12 more that had been set aside as poorer tests. It grew a conducting nitride in 2 of 10 that did, and only from 450 °C. Of 28 that gave an oxide, another nitride or nothing, it wrongly grew the conductor in 11 (4 with that crowding), and nothing in 14. With O₂ or O₃ as the only co-reactant, all 12 processes of Co, Cu, Ni and W really gave oxides, but it gave the metal in 7. It was off by a mean 122 K (23% of the absolute temperature; +89 K with its sign) in 11 lowest reported temperatures of growth, most of all on the nitrides, against 79 K for guessing their median. In 11 temperatures of decomposition, many only bounds and none on Cu or Ni, it was off by 264 K (51%; +264 K), or 135 K (26%; +84 K) with graphite, against 66 K. Those figures count as 650 °C the 2 that didn't grow below that, and the 7 that didn't decompose (1 with graphite).", "Against the tabulated enthalpies of 26 whole reactions of 12 precursors (halides, carbonyls and RuO₄), for each molecule of precursor, the mean absolute error was 1.57 eV (47% of the mean size) in rev-vdW-DF2, 1.59 (47%) in r²SCAN+rVV10, 1.94 (57%) in optB88-vdW and 1.76 (52%) in RPBE. Every one was too far uphill in every method, so the methods' spread doesn't show this error. VASP repeated three of them in all but RPBE, and was a further 0.05 to 0.36 eV uphill (2% to 13% of the error). In rev-vdW-DF2, 93 differences between them of over 0.3 eV (5.1 on average) were 15% off, and 95% had the right sign. So rev-vdW-DF2 missed our pass mark (0.5 eV and 15%). For 3 that burn two precursors' ligands, the mean absolute error was 5.53 eV (8.9% of the mean size) in rev-vdW-DF2, 4.46 (7.1%) in r²SCAN+rVV10, 5.67 (9.1%) in optB88-vdW and 4.88 (7.8%) in RPBE. So rev-vdW-DF2 missed our pass mark (the same).", "Against 15 barriers of small molecules on Ru, Rh, Ir and NiAl, derived from measurements (three are those of functionals that match molecular beams, one of them RPBE), the mean absolute error was 0.41 eV (46% of the mean size) in rev-vdW-DF2, 0.50 (55%) in r²SCAN+rVV10, 0.35 (39%) in optB88-vdW and 0.16 (18%) in RPBE. On average rev-vdW-DF2 put the 7 from the gas 0.56 eV (77%) too low, the 5 splittings on the surface 0.29 eV (31%) too low and the 3 recombinations 0.28 eV (22%) too high. In rev-vdW-DF2, 29 differences between them of over 0.2 eV (0.87 on average) were 58% off, and 86% had the right sign. So rev-vdW-DF2 missed our pass mark (0.2 eV and 25%, with differences under 50% off and 85% right in sign). RPBE met it. Trends between faces are barely tested. No measured case had a halogen, a precursor or a large ligand, or was on Mo or a silicide.", "Against 9 binding energies of H, O and small molecules on Ru, Rh and Ir, derived from measurements, the mean absolute error was 0.33 eV (29% of the mean size) in rev-vdW-DF2, 0.49 (43%) in r²SCAN+rVV10, 0.33 (29%) in optB88-vdW and 0.29 (25%) in RPBE. In rev-vdW-DF2, all of them were too strong. RPBE's error is mostly that of NH₃ and two alkanes, which it binds too weakly or not at all. In rev-vdW-DF2, 7 differences between them of over 0.2 eV (0.61 on average) were 25% off, and 100% had the right sign. So rev-vdW-DF2 missed our pass mark (0.2 eV and 25%, with differences under 50% off and 85% right in sign). Trends between faces are barely tested. No measured case had a halogen, a precursor or a large ligand, or was on Mo or a compound."], "this_network": {"fragments": 48, "steps": {"with a saddle": 58, "with no saddle on their lowest proposed path": 4, "with an estimated top": 3, "dropped, since a fragment of theirs falls apart by itself": 3, "left out for want of a value": 1}, "layers": 9, "left_out": ["SiCl* + H* → HCl* + Si*"]}, "how_steps_are_given": "Each functional's list is the reaction energy and the barrier (electronic, in eV), and log10 of the rate constant per second at 200, 300 and 400 °C. All are for the bare face, and count from reactants that lie apart, so crowding changes them. A rate is the constant times each reactant's coverage, and a landing's is for one site at its dose's pressure. The bonds and the prefactor are rev-vdW-DF2's, and the prefactor goes with the electronic barrier at 300 °C. The lists of fastest steps rank only scissions, chosen transfers and desorption, and not additions or most other reverse steps, which may be faster.", "cycle": {"simulation": "rev-vdW-DF2's at 400 °C", "outcome": "no growth of TiSi2", "route": "A closed route for one unit of film, which doesn't run at any useful rate. It's pieced together from the commonest steps in any of that simulation's cycles, with a preference for taking up a co-reactant and for ordinary by-products.", "net": {"reaction": "TiF4(g) + 7/2 SiCl4(g) + 15/2 H2(g) → TiSi2(s) + SiHF3(g) + 1/2 SiF2(g) + 14 HCl(g)", "electronic energy, and free energy at 200, 300 and 400 °C with each gas at 1 bar, in eV": {"rev-vdW-DF2": [10.21, 7.39, 6.79, 6.19], "r²SCAN+rVV10": [10.96, 8.13, 7.53, 6.94], "optB88-vdW": [11.03, 8.2, 7.61, 7.01], "RPBE": [9.78, 6.96, 6.36, 5.77]}, "agreement": "The functionals agree on the sign at 300 °C, where they differ by up to 1.25 eV, or 18% of its mean size.", "by_other_methods": {"about": "Enthalpy at 298 K, partly from measurement. The gases and the solid's free atoms are in each method, in Gaussians, with rev-vdW-DF2's vibrations. The atoms condense by their elements' measured enthalpies of sublimation (CRC Handbook, 2000), and a compound forms from its elements in rev-vdW-DF2. It has no spin–orbit coupling, whose lowering of a heavy atom would put deposition further downhill. No rate or simulation uses it. Against the tabulated enthalpies of 12 reductions of gaseous halides and oxides by H₂, the mean absolute error was 0.46 eV (20% of the mean size) in ωB97M-V, 0.55 (23%) in ωB97M(2) and 0.35 (15%) in CCSD(T). So ωB97M-V missed our pass mark (0.5 eV and 15%). On the 26 reactions by which the slabs' methods were checked, the mean absolute error was 0.72 eV (21% of the mean size) in ωB97M-V, 0.85 (25%) in ωB97M(2) and 0.32 (9.4%) in CCSD(T). On the 3 that burn ligands, the mean absolute error was 1.68 eV (2.7% of the mean size) in ωB97M-V, 1.68 (2.7%) in ωB97M(2) and 0.32 (2.1%) in CCSD(T) (on the 1 that gave a value). No scored case had Rh or Ir.", "enthalpy_at_25_°C_eV": {"CCSD(T)": 9.13, "ωB97M-V": 9.45, "ωB97M(2)": 9.44}}}, "doses": [{"dose": "TiF4", "sum": "TiF4(g) + 1/2 Si* → TiF3* + 1/2 SiF2(g)", "steps": [{"step": "TiF4(g) → TiF4*", "rev-vdW-DF2": [-2.57, 0.0, 3.9, 3.8, 3.8], "r²SCAN+rVV10": [-2.91, 0.0, 3.9, 3.8, 3.8], "optB88-vdW": [-2.68, 0.0, 3.9, 3.8, 3.8], "RPBE": [-1.59, 0.0, 3.9, 3.8, 3.8]}, {"step": "TiF4* → TiF3* + F*", "times": "1/2", "rev-vdW-DF2": [-0.86, 0.3, 9.7, 10.3, 10.6], "r²SCAN+rVV10": [-0.86, 0.36, 9.1, 9.8, 10.2], "optB88-vdW": [-0.87, 0.31, 9.6, 10.2, 10.6], "RPBE": [-0.91, 0.21, 10.7, 11.1, 11.3], "bonds_at_the_saddle": "Ti–F 3.04 Å", "log10_prefactor": 12.9}, {"step": "TiF4* + Si* → TiF3* + SiF*", "times": "1/2", "rev-vdW-DF2": [0.02, 0.97, 2.8, 4.6, 5.8], "r²SCAN+rVV10": [-0.05, 1.1, 1.3, 3.4, 4.8], "optB88-vdW": [0.04, 0.97, 2.8, 4.6, 5.8], "RPBE": [-0.05, 0.96, 2.9, 4.6, 5.9], "bonds_at_the_saddle": "Ti–F 3.51 Å, F–Si 2.34 Å", "log10_prefactor": 13.1}, {"step": "SiF* + F* → SiF2*", "times": "1/2", "rev-vdW-DF2": [0.36, 0.4, 8.0, 8.8, 9.3], "r²SCAN+rVV10": [0.29, 0.38, 8.3, 9.0, 9.5], "optB88-vdW": [0.37, 0.42, 7.8, 8.6, 9.2], "RPBE": [0.43, 0.47, 7.3, 8.1, 8.8], "bonds_at_the_saddle": "F–Si 2.11 Å", "log10_prefactor": 12.3}, {"step": "SiF2* → SiF2(g)", "times": "1/2", "rev-vdW-DF2": [2.49, 2.49, -8.6, -4.1, -1.0], "r²SCAN+rVV10": [2.98, 2.98, -13.8, -8.4, -4.7], "optB88-vdW": [2.43, 2.43, -7.9, -3.6, -0.6], "RPBE": [1.97, 1.97, -3.0, 0.5, 2.9], "log10_prefactor": 17.8}]}, {"dose": "SiCl4", "sum": "7/2 SiCl4(g) + 7/2 Si* → 7 SiCl2*", "steps": [{"step": "SiCl4(g) → SiCl4*", "times": "7/2", "rev-vdW-DF2": [-0.8, 0.0, 4.8, 4.8, 4.7], "r²SCAN+rVV10": [-0.83, 0.0, 4.8, 4.8, 4.7], "optB88-vdW": [-0.89, 0.0, 4.8, 4.8, 4.7], "RPBE": [0.18, 0.18, -0.6, 0.0, 0.4]}, {"step": "SiCl4* → SiCl3* + Cl*", "times": "7/2", "rev-vdW-DF2": [-2.53, 0.11, 12.2, 12.4, 12.5], "r²SCAN+rVV10": [-2.41, 0.28, 10.4, 10.9, 11.2], "optB88-vdW": [-2.5, 0.1, 12.3, 12.5, 12.6], "RPBE": [-2.22, 0.2, 11.2, 11.6, 11.8], "bonds_at_the_saddle": "Si–Cl 2.24 Å", "log10_prefactor": 13.3}, {"step": "SiCl3* → SiCl2* + Cl*", "times": "7/2", "rev-vdW-DF2": [-1.16, 0.05, 12.2, 12.3, 12.4], "r²SCAN+rVV10": [-1.36, 0.1, 11.7, 11.9, 12.1], "optB88-vdW": [-1.16, 0.04, 12.3, 12.4, 12.5], "RPBE": [-1.16, 0.07, 12.0, 12.2, 12.3], "bonds_at_the_saddle": "Si–Cl 2.76 Å", "log10_prefactor": 12.8}, {"step": "Cl* + Si* → SiCl*", "times": "7/2", "rev-vdW-DF2": [1.02, 1.03, 1.0, 3.0, 4.3], "r²SCAN+rVV10": [0.97, 0.98, 1.5, 3.3, 4.6], "optB88-vdW": [1.07, 1.07, 0.5, 2.6, 4.0], "RPBE": [0.91, 0.93, 2.1, 3.8, 5.1], "bonds_at_the_saddle": "Si–Cl 2.11 Å", "log10_prefactor": 12.0}, {"step": "SiCl* + Cl* → SiCl2*", "times": "7/2", "rev-vdW-DF2": [0.21, 0.23, 9.3, 9.7, 10.0], "r²SCAN+rVV10": [0.21, 0.23, 9.2, 9.7, 10.0], "optB88-vdW": [0.27, 0.27, 8.8, 9.3, 9.7], "RPBE": [0.42, 0.43, 7.2, 8.0, 8.5], "bonds_at_the_saddle": "Si–Cl 2.56 Å", "log10_prefactor": 11.7}]}, {"dose": "H2", "sum": "TiF3* + 7 SiCl2* + 15/2 H2(g) → TiSi2(s) + SiHF3(g) + 14 HCl(g) + 4 Si*", "steps": [{"step": "TiF3* → TiF2* + F*", "rev-vdW-DF2": [-0.05, 1.04, 1.6, 3.5, 4.9], "r²SCAN+rVV10": [0.02, 1.16, 0.3, 2.5, 4.0], "optB88-vdW": [-0.06, 1.03, 1.7, 3.6, 5.0], "RPBE": [0.02, 1.04, 1.6, 3.6, 4.9], "bonds_at_the_saddle": "Ti–F 3.78 Å", "log10_prefactor": 12.7}, {"step": "SiCl2* → SiCl* + Cl*", "times": "7", "rev-vdW-DF2": [-0.21, 0.01, 12.2, 12.3, 12.3], "r²SCAN+rVV10": [-0.21, 0.02, 12.1, 12.2, 12.2], "optB88-vdW": [-0.27, 0.01, 12.3, 12.3, 12.4], "RPBE": [-0.42, 0.01, 12.3, 12.3, 12.3], "bonds_at_the_saddle": "Si–Cl 2.56 Å", "log10_prefactor": 12.4}, {"step": "TiF2* → TiF* + F*", "rev-vdW-DF2": [0.96, 1.18, 0.2, 2.4, 3.9], "r²SCAN+rVV10": [0.97, 1.09, 1.1, 3.2, 4.6], "optB88-vdW": [0.93, 1.11, 0.9, 3.0, 4.4], "RPBE": [0.85, 1.21, -0.1, 2.1, 3.7], "bonds_at_the_saddle": "Ti–F 3.19 Å", "log10_prefactor": 12.8}, {"step": "H2(g) → H2*", "times": "15/2", "rev-vdW-DF2": [-0.39, 0.0, 5.8, 5.7, 5.7], "r²SCAN+rVV10": [-0.43, 0.0, 5.8, 5.7, 5.7], "optB88-vdW": [-0.38, 0.0, 5.8, 5.7, 5.7], "RPBE": [-0.17, 0.0, 5.8, 5.7, 5.7]}, {"step": "SiCl* → Cl* + Si*", "times": "6", "rev-vdW-DF2": [-1.02, 0.01, 12.1, 12.1, 12.1], "r²SCAN+rVV10": [-0.97, 0.02, 12.0, 12.0, 12.0], "optB88-vdW": [-1.07, 0.01, 12.1, 12.1, 12.1], "RPBE": [-0.91, 0.02, 12.0, 12.0, 12.1], "bonds_at_the_saddle": "Si–Cl 2.11 Å", "log10_prefactor": 12.2}, {"step": "TiF* → Ti* + F*", "rev-vdW-DF2": [0.51, -0.1, 2.2, 3.9], "r²SCAN+rVV10": [0.65, -1.5, 1.1, 2.9], "optB88-vdW": [0.52, 1.22, 0.2, 2.5, 4.0], "RPBE": [0.49, 1.16, 0.8, 2.9, 4.5], "bonds_at_the_saddle": "Ti–F 3.61 Å", "log10_prefactor": 13.2}, {"step": "SiCl* + F* → SiClF*", "rev-vdW-DF2": [0.26, 0.43, 7.6, 8.4, 8.9], "r²SCAN+rVV10": [0.2, 0.44, 7.5, 8.3, 8.8], "optB88-vdW": [0.29, 0.45, 7.3, 8.1, 8.7], "RPBE": [0.46, 0.62, 5.5, 6.7, 7.5], "bonds_at_the_saddle": "F–Si 2.23 Å", "log10_prefactor": 12.1}, {"step": "SiClF* → SiF* + Cl*", "note": "Its lowest proposed path had no saddle. Any further barrier is the height of a pose on that path over the lowest one.", "rev-vdW-DF2": [-0.4, 0.02, 13.0, 13.1, 13.1], "r²SCAN+rVV10": [-0.36, 0.02, 13.0, 13.1, 13.1], "optB88-vdW": [-0.45, 0.01, 13.0, 13.1, 13.1], "RPBE": [-0.51, 0.01, 13.0, 13.1, 13.1], "log10_prefactor": 13.2}, {"step": "SiF* + F* → SiF2*", "values": "as above"}, {"step": "SiF2* + F* → SiF3*", "rev-vdW-DF2": [0.44, 0.57, 6.0, 7.0, 7.8], "r²SCAN+rVV10": [0.36, 0.54, 6.2, 7.2, 8.0], "optB88-vdW": [0.46, 0.58, 5.8, 6.9, 7.7], "RPBE": [0.53, 0.63, 5.3, 6.5, 7.3], "bonds_at_the_saddle": "Si–F 2.19 Å", "log10_prefactor": 12.0}, {"step": "H2* → 2 H*", "times": "15/2", "rev-vdW-DF2": [-0.09, 0.43, 8.0, 8.7, 9.1], "r²SCAN+rVV10": [-0.08, 0.42, 8.2, 8.8, 9.2], "optB88-vdW": [-0.07, 0.51, 7.2, 8.0, 8.5], "RPBE": [-0.02, 0.48, 7.6, 8.3, 8.8], "bonds_at_the_saddle": "H–H 1.12 Å", "log10_prefactor": 12.5}, {"step": "SiF3* + H* → SiHF3*", "note": "Its lowest proposed path had no saddle. Any further barrier is the height of a pose on that path over the lowest one.", "rev-vdW-DF2": [0.2, 0.27, 10.1, 10.6, 10.9], "r²SCAN+rVV10": [0.29, 0.34, 9.3, 10.0, 10.4], "optB88-vdW": [0.1, 0.27, 10.0, 10.5, 10.9], "RPBE": [0.21, 0.23, 10.5, 10.9, 11.2], "log10_prefactor": 12.9}, {"step": "SiHF3* → SiHF3(g)", "rev-vdW-DF2": [1.27, 1.27, 3.4, 5.7, 7.2], "r²SCAN+rVV10": [1.36, 1.36, 2.5, 4.9, 6.5], "optB88-vdW": [1.32, 1.32, 2.9, 5.2, 6.8], "RPBE": [0.47, 0.47, 12.0, 12.7, 13.1], "log10_prefactor": 16.8}, {"step": "Cl* + H* → HCl(g)", "times": "14", "note": "No minimum was found for HCl*, whose pieces stand for it.", "rev-vdW-DF2": [2.25, 2.25, -8.7, -4.5, -1.7], "r²SCAN+rVV10": [2.33, 2.33, -9.5, -5.2, -2.3], "optB88-vdW": [2.33, 2.33, -9.5, -5.2, -2.2], "RPBE": [1.76, 1.76, -3.4, -0.2, 2.0], "log10_prefactor": 15.3}, {"step": "Ti* → Ti(s)", "reaction_energy_eV": {"rev-vdW-DF2": -0.28, "r²SCAN+rVV10": -0.21, "optB88-vdW": -0.27, "RPBE": -0.27}}, {"step": "1/2 Ti(s) + Si* → 1/2 TiSi2(s)", "times": "2", "reaction_energy_eV": {"rev-vdW-DF2": -0.21, "r²SCAN+rVV10": -0.22, "optB88-vdW": -0.13, "RPBE": -0.18}}]}]}, "competing_reactions": {"fastest_steps_of_each_reactant_and_ligand": {"TiF4*": [{"step": "TiF4* → TiF3* + F*", "values": "as above"}, {"step": "TiF4* + Si* → TiF3* + SiF*", "values": "as above"}, {"step": "TiF4* + H* → TiF3* + HF*", "note": "Its top is the highest of several saddles.", "rev-vdW-DF2": [0.57, 1.2, 0.5, 2.9, 4.6], "r²SCAN+rVV10": [0.56, 0.0, 2.5, 4.3], "optB88-vdW": [0.64, 1.25, -0.1, 2.4, 4.2], "RPBE": [0.45, 0.98, 2.8, 4.8, 6.2], "bonds_at_the_saddle": "Ti–F 3.39 Å, F–H 0.94 Å", "log10_prefactor": 13.4}, {"step": "TiF4* → TiF4(g)", "rev-vdW-DF2": [2.57, 2.57, -10.0, -5.4, -2.2], "r²SCAN+rVV10": [2.91, 2.91, -13.7, -8.5, -4.8], "optB88-vdW": [2.68, 2.68, -11.2, -6.4, -3.1], "RPBE": [1.59, 1.59, 0.4, 3.1, 5.1], "log10_prefactor": 17.1}], "SiCl4*": [{"step": "SiCl4* → SiCl3* + Cl*", "values": "as above"}, {"step": "SiCl4* → SiCl4(g)", "rev-vdW-DF2": [0.8, 0.8, 7.9, 9.2, 10.1], "r²SCAN+rVV10": [0.83, 0.83, 7.6, 9.0, 9.9], "optB88-vdW": [0.89, 0.89, 6.9, 8.4, 9.4], "RPBE": [-0.18, 0.0, 13.0, 13.1, 13.1], "log10_prefactor": 16.2}], "H2*": [{"step": "H2* → H2(g)", "rev-vdW-DF2": [0.39, 0.39, 10.4, 10.9, 11.3], "r²SCAN+rVV10": [0.43, 0.43, 9.9, 10.5, 11.0], "optB88-vdW": [0.38, 0.38, 10.4, 11.0, 11.3], "RPBE": [0.17, 0.17, 12.7, 12.8, 12.9], "log10_prefactor": 14.3}, {"step": "H2* → 2 H*", "values": "as above"}, {"step": "H2* + F* → HF* + H*", "rev-vdW-DF2": [1.34, 1.51, -4.0, -1.3, 0.6], "r²SCAN+rVV10": [1.34, 1.52, -4.0, -1.3, 0.6], "optB88-vdW": [1.44, 1.63, -5.2, -2.2, -0.2], "RPBE": [1.35, 1.55, -4.3, -1.5, 0.4], "bonds_at_the_saddle": "H–H 1.53 Å, H–F 1.02 Å", "log10_prefactor": 12.1}]}, "the_precursor_alone": {"about": "One dose and purge of the precursor on the clean face at 400 °C, in rev-vdW-DF2's simulation.", "gases_given_off_less_taken_up_per_nm2": {"TiF4(g)": -4.8, "SiF2(g)": 2.4, "TiF3(g)": 0.71, "SiF4(g)": 0.0089}, "left_on_each_nm2": {"TiF3*": 4.1, "Si*": 2.8, "TiF2*": 0.083}, "doubt": "For its gases to leave at 400 °C, the model's crowding has to weaken their binding: TiF3's by at least 1.4 eV. On a real face they may stay, or react in another way.", "one_of_its_routes": "1/2 TiSi2(s) + TiF4(g) → 1/2 TiSi(s) + TiF3* + 1/2 SiF2(g)", "steps": [{"step": "TiF4(g) → TiF4*", "values": "as above"}, {"step": "TiF4* → TiF3* + F*", "values": "as above"}, {"step": "TiSi2(s) → TiSi(s) + Si*", "times": "1/2", "reaction_energy_eV": {"rev-vdW-DF2": -0.51, "r²SCAN+rVV10": -0.6, "optB88-vdW": -0.61, "RPBE": -0.53}}, {"step": "Si* + F* → SiF*", "times": "1/2", "rev-vdW-DF2": [0.88, 0.99, 1.7, 3.5, 4.8], "r²SCAN+rVV10": [0.81, 0.97, 1.9, 3.7, 5.0], "optB88-vdW": [0.91, 1.02, 1.4, 3.3, 4.6], "RPBE": [0.87, 0.99, 1.7, 3.5, 4.8], "bonds_at_the_saddle": "F–Si 1.67 Å", "log10_prefactor": 12.2}, {"step": "SiF* + F* → SiF2*", "times": "1/2", "values": "as above"}, {"step": "SiF2* → SiF2(g)", "times": "1/2", "values": "as above"}]}, "by_thermodynamics": {"about": "Each reactant's most favourable overall reaction by itself or with the film, whatever its rate, among the calculated solids and this network's gases, by rev-vdW-DF2's free energy at 300 °C.", "TiF4": {"reaction": "2 TiSi2(s) + TiF4(g) → 3 TiSi(s) + SiF4(g)", "electronic energy, and free energy at 200, 300 and 400 °C with each gas at 1 bar, in eV": {"rev-vdW-DF2": [-0.56, -0.35, -0.31, -0.28], "r²SCAN+rVV10": [-1.02, -0.81, -0.77, -0.74], "optB88-vdW": [-0.76, -0.55, -0.51, -0.48], "RPBE": [-0.28, -0.07, -0.03, 0.01]}, "agreement": "The functionals agree on the sign at 300 °C, where they differ by up to 0.74 eV, or 183% of its mean size."}, "SiCl4": {"reaction": "TiSi2(s) + SiCl4(g) → 3 Si(s) + TiCl4(g)", "electronic energy, and free energy at 200, 300 and 400 °C with each gas at 1 bar, in eV": {"rev-vdW-DF2": [-0.27, -0.35, -0.36, -0.38], "r²SCAN+rVV10": [-0.23, -0.3, -0.32, -0.34], "optB88-vdW": [-0.7, -0.78, -0.79, -0.81], "RPBE": [-0.36, -0.43, -0.45, -0.47]}, "agreement": "The functionals agree on the sign at 300 °C, where they differ by up to 0.47 eV, or 98% of its mean size."}, "H2": "none"}, "decomposition_in_the_gas": {"method": "Single points in Gaussian bases in our DFT code, on PBE0-D3(BJ) structures, for the single steps that a search with the learned potential OrbMol-v2 found likeliest. Saddles have transition-state theory's rates, and bonds that break without one a ceiling, from rejoining at every collision. The rates are for 10 Pa of the vapour in 100 Pa of N2, and are forward ones alone, so less is lost where the products rejoin. Surfaces, chains and routes of several steps aren't counted, and can be far faster. Against 5 measured rates of silanes' and aluminium alkyls' eliminations at high pressure, the rates were off by a mean factor of 18.1 in ωB97M-V, 19.8 in PBE0-D3(BJ) and 86.0 in r²SCAN-D4. As free-energy barriers, in ωB97M-V, 8 differences between them of over 0.2 eV (0.68 on average) were 29% off, and 100% had the right sign. So ωB97M-V missed our pass mark (tenfold, with differences under 50% off and 85% right in sign). No transition metal's rate was checked, nor the slowing at low pressure. These rates aren't in the simulation.", "TiF4": {"fastest_at_400_°C": "TiF4 → TiF3 + F", "log10 of a ceiling on the calculated channels' forward rate per second at 200, 300 and 400 °C": {"ωB97M-V": [-42.3, -32.2, -25.2], "PBE0-D3(BJ)": [-42.5, -32.3, -25.3], "r²SCAN-D4": [-46.8, -35.9, -28.3], "ωB97M(2)": [-43.5, -33.2, -26.0], "CCSD(T)": [-43.4, -33.1, -26.0]}}, "SiCl4": {"fastest_at_400_°C": "SiCl4 → SiCl3 + Cl", "log10 of a ceiling on the calculated channels' forward rate per second at 200, 300 and 400 °C": {"ωB97M-V": [-33.7, -25.2, -19.3], "PBE0-D3(BJ)": [-31.8, -23.6, -18.0], "r²SCAN-D4": [-31.6, -23.5, -17.9], "ωB97M(2)": [-33.3, -24.9, -19.1], "CCSD(T)": [-32.7, -24.4, -18.6]}}, "H2": {"fastest_at_400_°C": "H2 → 2 H", "log10 of a ceiling on the calculated channels' forward rate per second at 200, 300 and 400 °C": {"ωB97M-V": [-39.8, -31.6, -25.8], "PBE0-D3(BJ)": [-38.0, -30.1, -24.5], "r²SCAN-D4": [-39.4, -31.3, -25.6], "ωB97M(2)": [-39.8, -31.6, -25.8], "CCSD(T)": [-40.2, -31.9, -26.1]}}}}, "simulated_growth": {"about": "Simulated every 25 °C. Growth is the metal's atoms a nm² in the last cycle, and counts from 0.15. It's unlimited, as in chemical vapour deposition, if it's over 30 or if a dose of the precursor by itself still deposits over a quarter as much after 200 to 1,900 s of it, on the shared steps, which lack any traps or routes that this cycle's add. That deposit may then still be changing, by tenfold or more. What one reactant deposits otherwise is named at about that share, and etching is a net loss of the metal. Such rates assume an endless supply of gas. Self-limited growth needn't be saturated, since the cycle may clear the residues that stop a reactant by itself. A window is where growth is self-limited, the metal's share of the deposit is within 9 at.% of the film's, the precursor doesn't go on depositing with its residues, and no foreign solid is named. One is named only if it's favoured at the end of every dose (in unlimited growth, of the precursor's), among the elements and the incomplete set of compounds, nearly all binary, that were calculated. The face also has to hold over one atom a nm² of each of its foreign elements, even if only in whole ligands, so a solid may be favoured within a window too. Of several, the one that gains most for each of its atoms is named, though another may be more stable. Where the cycles swing, and no solid passes that test in all of them, one that passes it in over half of them is named. All four functionals put every checked deposition from a halide, a carbonyl or RuO4 too far uphill, by about half of its enthalpy's mean size, so a lack of growth, or etching, may be false even where they agree.", "doubt": "TiF3 leaves as fast as its vapour pressure in the model allows at 275 to 300 °C in rev-vdW-DF2; 375 to 425 °C in r²SCAN+rVV10; 325 to 350 °C in optB88-vdW. That rate is an upper bound, and the pressure can be several powers of ten off, so any etching, onset or end of growth there is unsure.", "rev-vdW-DF2": {"outcomes": {"50 to 400 °C": "no growth of TiSi2", "425 °C": "etching", "450 to 650 °C": "etching; a dose converts or removes nearly all of the main solid within reach, so the amounts may depend on that assumed depth"}, "°C": [100, 150, 200, 250, 300, 350, 400], "Ti in a cycle": [0, 0, 0, 0, 0, 0, -0.093], "Si in a cycle": [0, 0, 0.02, 0, 0, 0.0054, -0.19], "Ti from the precursor alone": [0, 0, 0, 0, 0, -0.0076, -0.11], "still_changing_in_the_last_cycle": "375 °C", "at_400_°C_where_the_cycles_give_no_growth": {"left_on_each_nm2": {"Si*": 5.8, "TiF3*": 3.6, "TiF2*": 0.55, "TiCl3*": 0.49}}}, "r²SCAN+rVV10": {"outcomes": {"50 to 450 °C": "no growth of TiSi2", "475 to 525 °C": "etching", "550 to 650 °C": "etching; a dose converts or removes nearly all of the main solid within reach, so the amounts may depend on that assumed depth"}, "°C": [100, 150, 200, 250, 300, 350, 400], "Ti in a cycle": [0, 0, 0, 0, 0, 0, 0], "Si in a cycle": [0, 0, 0, 0.012, 0, 0, 0.0071], "Ti from the precursor alone": [0, 0, 0, 0, 0, 0, -0.046], "still_changing_in_the_last_cycle": "50, 275 and 400 to 425 °C", "where_the_layer_swings_from_cycle_to_cycle_so_that_the_last_ones'_mean_is_given": "525 °C", "at_400_°C_where_the_cycles_give_no_growth": {"left_on_each_nm2": {"Si*": 13, "TiF3*": 3.7, "TiF2*": 0.42}, "most_limiting_step": "TiF* → Ti* + F*, in the dose and purge of H2. Made ten times faster both ways, it raises the growth a few cycles later from 0.00045 to 0.0026, the most of 13 tried that pile up no residue. Over the last 20 of 200 more cycles the mean growth is 0.0024 with that haste, and 0.00026 without. It makes a bare adatom, which real growth may not need."}}, "optB88-vdW": {"outcomes": {"50 to 400 °C": "no growth of TiSi2", "425 to 450 °C": "etching", "475 to 650 °C": "etching; a dose converts or removes nearly all of the main solid within reach, so the amounts may depend on that assumed depth"}, "°C": [100, 150, 200, 250, 300, 350, 400], "Ti in a cycle": [0, 0, 0, 0, 0, -0.0074, -0.079], "Si in a cycle": [0, 0, 0.0066, 0, 0, -0.013, -0.16], "Ti from the precursor alone": [0, 0, 0, 0, 0, -0.026, -0.14], "still_changing_in_the_last_cycle": "250 °C", "at_400_°C_where_the_cycles_give_no_growth": {"left_on_each_nm2": {"TiF3*": 3.8, "TiCl3*": 2.0, "TiCl2*": 1.1, "TiF2*": 0.34}}}, "RPBE": {"outcomes": {"50 to 375 °C": "no growth of TiSi2", "400 to 450 °C": "etching", "475 to 650 °C": "etching; a dose converts or removes nearly all of the main solid within reach, so the amounts may depend on that assumed depth"}, "°C": [100, 150, 200, 250, 300, 350, 400], "Ti in a cycle": [0, 0, 0, 0, 0, -0.032, -0.21], "Si in a cycle": [0, 0, 0, -0.018, -0.019, -0.063, -0.42], "Ti from the precursor alone": [0, 0, 0, 0, -0.011, -0.092, "etches all within reach"], "where_the_film_loses_almost_only_Si,_which_can't_last": "225 to 275 °C", "at_375_°C_where_the_cycles_give_no_growth": {"left_on_each_nm2": {"Si*": 1.7, "TiF2*": 1.3, "TiF3*": 0.99, "TiCl2*": 0.89}}}, "rev-vdW-DF2, if every adsorbate crowds every other": {"50 to 375 °C": "no growth of TiSi2", "400 to 425 °C": "etching", "450 °C": "etching; a dose converts or removes nearly all of the main solid within reach, so the amounts may depend on that assumed depth", "475 °C": "no growth of TiSi2; a dose converts or removes nearly all of the main solid within reach, so the amounts may depend on that assumed depth", "500 to 650 °C": "etching; a dose converts or removes nearly all of the main solid within reach, so the amounts may depend on that assumed depth"}, "rev-vdW-DF2, if a metal atom can join or leave the film with one halogen, as at a kink": {"50 to 400 °C": "no growth of TiSi2", "425 °C": "etching", "450 °C": "no growth of TiSi2", "475 to 650 °C": "etching; a dose converts or removes nearly all of the main solid within reach, so the amounts may depend on that assumed depth"}}, "one_simulated_cycle": {"about": "Cycle 100 of rev-vdW-DF2's simulation at 400 °C, on each nm². Only the largest amounts are given.", "doses": [{"dose": "TiF4", "gases_given_off_less_taken_up": {"TiF4(g)": -2.2, "TiF3(g)": 2.2, "SiF2(g)": 0.94}, "left_after_its_purge": {"Si*": 5.1, "TiF3*": 4.0, "TiCl3*": 0.48, "TiCl2*": 0.21, "TiF2*": 0.17, "Cl*": 0.052}, "change_in_solids": {"TiSi2(s)": -0.28, "TiSi(s)": 0.23}}, {"dose": "SiCl4", "gases_given_off_less_taken_up": {"SiCl4(g)": -1.2, "SiCl2(g)": 0.31, "TiCl4(g)": 0.095, "SiF2(g)": 0.086}, "left_after_its_purge": {"Si*": 3.9, "TiF3*": 3.8, "SiCl2*": 1.6, "TiCl3*": 0.71, "Cl*": 0.5, "TiF2*": 0.35}, "change_in_solids": {"TiSi2(s)": 0.54, "TiSi(s)": -0.51, "Ti5Si4(s)": -0.028}}, {"dose": "H2", "gases_given_off_less_taken_up": {"HCl(g)": 3.8, "H2(g)": -2.0, "SiHF3(g)": 0.048, "HF(g)": 0.043, "SiF2(g)": 0.0062}, "left_after_its_purge": {"Si*": 5.8, "TiF3*": 3.6, "TiF2*": 0.55, "TiCl3*": 0.49, "TiCl2*": 0.2, "Cl*": 0.055}, "change_in_solids": {"TiSi2(s)": -0.35, "TiSi(s)": 0.27, "Ti5Si4(s)": 0.021}}]}, "simulated_window_up_to_400_°C": {"rev-vdW-DF2": "none", "r²SCAN+rVV10": "none", "optB88-vdW": "none", "RPBE": "none", "agreement": "No functional has one.", "rev-vdW-DF2, if every adsorbate crowds every other": "none", "rev-vdW-DF2, if the steps whose tops weren't found have no barrier": "none", "rev-vdW-DF2, if a metal atom can join or leave the film with one halogen, as at a kink": "none"}}